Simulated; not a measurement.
{"formula": "CsGeB3O7", "space_group": "Pna2_1", "property": "large polarons", "method": {"name": "r²SCAN, by Fröhlich's model and Feynman's solution of it, from the band masses, the Born charges and the vibrations at Γ", "program": "dft", "known_error": "In our tests on six simple semiconductors and halides, the electrons' coupling lay within 20% of the value that follows from measurements in five (listed by Devreese, arXiv:cond-mat/0004497) and was half of it in CuCl (whose measured phonon we took from memory), and holes, edges of d or f bands and compounds of Pb, Bi or Po weren't tested."}, "notes": ["Masses are in electron masses, at the polar phonons' energy from each band edge, and α is the Fröhlich coupling. The model leaves out short-range forces, which can trap a carrier whatever its α.", "The remaining notes are on the crystal's structure and ground state.", "The gap in r²SCAN is typically 20 to 30% too narrow, by our tests."], "caution": "Some of these results are doubtful; see the notes after them.", "values": {"electron_frohlich_coupling": 3.35, "electron_polaron_binding_meV": 159, "electron_polaron_mass_m_e": 1.2, "hole_frohlich_coupling": 10.3, "hole_polaron_binding_meV": null, "hole_polaron_mass_m_e": null, "mean_longitudinal_polar_phonon_meV": 45}, "structure": {"cell": {"a": 9.58, "b": 9.855, "c": 7.018}, "sites": [["Cs", "4a", 0.0035, 0.1723, 0], ["Ge", "4a", 0.2275, 0.3891, 0.4876], ["B", "4a", 0.0411, 0.718, 0.9531], ["B", "4a", 0.1517, 0.5644, 0.1919], ["B", "4a", 0.1733, 0.509, 0.8612], ["O", "4a", 0.0744, 0.6741, 0.1477], ["O", "4a", 0.0932, 0.6159, 0.8129], ["O", "4a", 0.1043, 0.8507, 0.9147], ["O", "4a", 0.1095, 0.2625, 0.4307], ["O", "4a", 0.1856, 0.5459, 0.3802], ["O", "4a", 0.1997, 0.4767, 0.0523], ["O", "4a", 0.2356, 0.4222, 0.7346]], "relaxed_in": "r²SCAN", "starting_structure": "a measured one from the Crystallography Open Database"}, "ground_state": {"method": "r²SCAN", "program": "dft", "energy_above_hull_meV_per_atom": 0, "magnetic_order": "none"}, "notes_on_the_results": {"notes": ["ε∞ is 2.52 and ε₀ is 5.51, and 1/ε∞ − 1/ε₀, as a mean over directions, is 0.216. The longitudinal polar modes that screen most lie between 9 and 174 meV. One mean stands for them only roughly.", "Electrons, at Γ: the conductivity mass is 0.57, and α uses ⟨√m⟩² = 0.58. Summed over the polar modes, α is 3.35, and with a mean phonon of 45 meV the length √(ħ/2mω) is 12.1 Å. The polaron is bound by 159 meV, and its mass is 1.2.", "Holes, at Γ: the conductivity mass is 5.4, and α uses ⟨√m⟩² = 5.5. Summed over the polar modes, α is 10.28, and with a mean phonon of 46 meV the length √(ħ/2mω) is 3.9 Å. The polaron is bound by 641 meV, and its mass is 860. The polaron's binding and mass count as no value, since so strongly coupled a carrier may well trap itself and hop, which a large polaron's model doesn't describe."]}, "run_times": {"this_property": ["r²SCAN DFPT Γ-point phonons, permittivity and Born charges with their ground state (48 atoms, 16 k-points, further k-points of its own for the field's response): 3.9 min on 16 vCPUs (Intel Xeon).", "r²SCAN single point with band energies (48 atoms, 16 k-points, bands at 56 k-points): 59 s on 16 vCPUs (Intel Xeon).", "Together these used 78 vCPU-minutes."]}}